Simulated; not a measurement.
{"formula": "Bi12SiO20", "space_group": "I23", "property": "a U for most anions' p and metals' d shells, and the gap", "method": {"name": "ACBN0, starting from the crystal as relaxed in r²SCAN", "program": "Octopus 16.4; Quantum ESPRESSO 7.5", "run_in": "PBEsol+U by ACBN0", "as_run": ["Octopus calculated a U, less its J, for each shell below, from its own orbitals and occupations by ACBN0, self-consistently in PBEsol, without spin or spin–orbit coupling and with no atom moved."], "by_quantity": ["band gap: PBEsol with ACBN0's U's"], "in_general": "ACBN0 gives most anions' p shells and most metals' filled or filling d shells a U, from their Hartree–Fock energy, self-consistently in PBEsol without spin–orbit coupling. Its orbitals aren't orthogonalised, which can change gaps by 1 eV. A magnet starts from its ground state's order, and its orbitals' states aren't searched. On 67 crystals, four magnetic, our tests missed measured gaps by 0.5 eV on average, and by up to 2.4. Octopus calculates the U's and the bands, and Quantum ESPRESSO checks the gap with the same U's. Our own scripts read the gaps from them."}, "notes": ["Octopus calculated a U, less its J, for each shell below, from its own orbitals and occupations by ACBN0, self-consistently in PBEsol, without spin or spin–orbit coupling and with no atom moved.", "The band edges were sought on the k-mesh, and at the ground state's own edges and nearest valleys."], "values": {"band_gap_by_ACBN0_in_eV": 3.6, "mean_U_of_the_most_electronegative_anion's_p_shell_by_ACBN0_in_eV": 7.1}, "structure": {"cell": {"a": 10.147}, "sites": [["Bi", "24f", 0.0162, 0.1759, 0.3178], ["Si", "2a", 0, 0, 0], ["O", "8c", 0.1972, 0.1972, 0.1972], ["O", "8c", 0.4061, 0.4061, 0.4061], ["O", "24f", 0.0136, 0.3667, 0.7503]], "relaxed_in": "r²SCAN", "starting_structure": "a measured one from the Crystallography Open Database"}, "notes_on_the_results": {"notes": ["Hubbard U: Bi 5d 15.48, O1 2p 7.01, O2 2p 7.47 and O3 2p 7.00 eV. No other shell gets one. A state counts towards a U by its share on that shell, so the U is smaller, often by half, where the shell's band mixes with another.", "Band gap: those U's give 3.60 eV (Quantum ESPRESSO, which checks it, gives 3.60 eV). It is indirect, and the least direct one is 3.96 eV. In plain PBEsol, on the same structure, the gap is 2.39 eV."]}, "run_times": {"this_calculation": ["Octopus, PBEsol ACBN0 self-consistent DFT+U ground state with a second run without U (33 atoms, 2×2×2 k-mesh, 52×52×52 real-space grid): 3.3 h on 32 vCPUs (AMD EPYC)."]}}